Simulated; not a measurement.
{"formula": "CuInAl4S8", "space_group": "R3m", "property": "Pockels effect", "method": {"name": "r²SCAN perturbation theory for χ⁽²⁾, the Raman tensors, the Born charges and the vibrations at Γ, in a clamped cell at 0 K and at low optical frequency", "program": "The DFT code for χ⁽²⁾, the Raman tensors and the refractive indices for the vibrations, the Born charges and the clamped permittivity for the crystal's structure, with our own scripts for combining those by Veithen, Gonze and Ghosez's formula", "known_error": "In our tests on three crystals whose gaps in r²SCAN are under 1.5 eV, CdSe's r was 0.9 times the measured one, GaAs's 1.4 times, and CuCl's had the wrong sign."}, "notes": ["r is in Voigt's notation, with x along a and z along c. Symmetry gives the entries that aren't listed, and all change sign in the inverted crystal.", "Each largest value is over all polarisations of the light and directions of the field. The field's sense, which isn't given, is the one that makes r positive, and its parts' signs follow that.", "A field E changes the refractive index n by −n³rE/2.", "Copper's filled 3d levels lie too high in r²SCAN, which often makes the gap far too narrow, so the electrons' response may be several times too large.", "The remaining notes are on the crystal's structure and ground state.", "r²SCAN puts Cu's and Ag's filled d levels too high, so such a compound's gap is typically 0.6 to 1.1 eV too narrow, and can close."], "structure": {"cell": {"a": 7.128, "c": 17.661}, "sites": [["Cu", "3a", 0, 0, 0], ["In", "3a", 0, 0, 0.3699], ["Al", "3a", 0, 0, 0.7504], ["Al", "9b", 0.1571, 0.8429, 0.21], ["S", "3a", 0, 0, 0.1311], ["S", "3a", 0, 0, 0.6179], ["S", "9b", 0.1605, 0.8395, 0.4658], ["S", "9b", 0.1705, 0.8295, 0.9499]], "relaxed_in": "r²SCAN", "starting_structure": "a calculated one from the Materials Project"}, "values": {"largest_r_pm_per_V": 0.87, "largest_n3r_pm_per_V": 14.0, "largest_n3r_over_the_permittivity_along_the_field_pm_per_V": 1.22, "of_the_largest_r": {"light_polarised": "at θ = 61° from z and φ = 30° from x", "field": "at θ = 84° from z and φ = 30° from x", "electrons_part_pm_per_V": 1.03, "ions_part_pm_per_V": -0.16, "clamped_permittivity_along_the_field": 11.4, "vibrations_that_give_most": [{"frequency_cm-1": 375, "part_pm_per_V": -0.33, "kinetic_energy": "51% on Al and 49% on S"}, {"frequency_cm-1": 304, "part_pm_per_V": -0.22, "kinetic_energy": "56% on S and 41% on Al"}, {"frequency_cm-1": 251, "part_pm_per_V": 0.21, "kinetic_energy": "72% on S and 18% on Al"}]}, "r_pm_per_V": {"r22": 0.58, "r51": -0.5, "r33": 0.31, "r13": -0.21}, "electrons_parts_pm_per_V": {"r22": 0.75, "r51": -0.51, "r33": 0.56, "r13": -0.52}, "ions_parts_pm_per_V": {"r22": -0.18, "r51": 0.01, "r33": -0.25, "r13": 0.31}, "refractive_indices_for_light_polarised": {"across c": 2.519, "along c": 2.54}}, "ground_state": {"method": "r²SCAN", "program": "dft", "energy_above_hull_meV_per_atom": 29, "magnetic_order": "none"}, "notes_on_the_results": {"notes": ["The electrons' response keeps r²SCAN's own gap, which is about 1.3 eV on its k-mesh, though a mesh can miss the band edges. The cell is clamped, as above its acoustic resonances, so the part that a piezoelectric strain adds is left out.", "The product n³r is largest for about the same light and field as r.", "The ratio of n³r to the clamped permittivity along the field is largest for about the same light and field as r.", "The structure was relaxed with older ones. The vibrations and the Born charges have the older ones too."]}, "run_times": {"this_property": ["r²SCAN DFPT Γ-point phonons, permittivity and Born charges with their ground state (14 atoms, 108 k-points, further k-points of its own for the field's response): 25 s on 16 vCPUs (AMD EPYC).", "r²SCAN DFPT Raman tensors and χ⁽²⁾ with their ground state (14 atoms, 4×4×4 k-mesh, further k-points of its own for the field's response): 7.2 min on 16 vCPUs (Intel Xeon).", "Together these used 2.0 vCPU-hours."]}}